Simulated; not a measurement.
{"formula": "Sr3Ca5Mn8O21", "space_group": "P1", "property": "orbital make-up of the electronic states", "method": {"name": "r²SCAN+U (U = 1.7 eV on Mn), with Löwdin's projections of the states", "program": "our DFT code", "known_error": "In our tests on eleven compounds of Cr to Ni, VASP's U, which acts on other orbitals than our DFT code's, gave the d states 1 to 9 points more of the valence edge, in one made the lowest empty state another band's, and moved the d states' centre up by up to 0.4 eV and the anion's p down by up to 0.6 in the five where those were compared, while another choice of orbitals often changes a share by 10 to 60% of itself."}, "notes": ["Our DFT code projects the states on free atoms' orbitals, made orthogonal by Löwdin's method, and our own script averages over energy, so counts and shares are approximate.", "A shell's centre is the mean energy of the middle 80% of its filled states, over all its element's atoms, and its marks are the means around their 10% and 90% points. Its count includes its share of the bonds, so a formally empty shell has one too.", "What a shell has below the lowest energy that is counted, as in the 2s bands of N, O and F, is left out, so its count can be short.", "Energies are from the Fermi level, and states are counted down to −12 eV. A shell may have gaps between its marks, so its centre is a mean and needn't be a level. Weight in a distant band can pull a mark far out, and the centre too.", "The U lowers the filled states of the shell that it acts on and raises the empty ones, so these figures depend on its size.", "Densities of states are of both spins, and are converged to about 5%, except beside narrow peaks and in dips. Those at the Fermi level are averaged over about 0.1 eV, so beside a steep edge they take in its tail.", "The rest of the states lies in shells that aren't named, such as most elements' outer s, or in no orbital, as between the atoms. Most metals' empty p shells aren't projected on, so their neighbours' counts and shares take in part of that weight.", "The empty d shells of Sr and Ca are projected on for the shares, and not for the counts.", "The d shells of Sr and Ca are wide enough to take in part of the neighbours' states, so their weight at the Fermi level can be too high.", "The remaining notes are on the crystal's structure and ground state.", "r²SCAN+U can choose the wrong magnetic order, or give one to a crystal that really has none."], "caution": "The crystal's structure or ground state is in some doubt; see the notes after the results.", "structure": {"cell": {"a": 7.583, "b": 7.567, "c": 7.777, "alpha": 89.74, "beta": 87.43, "gamma": 90.68}, "sites": [["Sr", "1a", 0, 0, 0], ["Sr", "1a", 0.0157, 0.0058, 0.5099], ["Sr", "1a", 0.5213, 0.9898, 0.5066], ["Ca", "1a", 0.0156, 0.5218, 0.0108], ["Ca", "1a", 0.0124, 0.5066, 0.506], ["Ca", "1a", 0.5186, -0.0349, 0.0179], ["Ca", "1a", 0.5279, 0.4971, -0.0019], ["Ca", "1a", 0.5347, 0.5085, 0.4883], ["Mn", "1a", 0.2586, 0.7442, 0.764], ["Mn", "1a", 0.2683, 0.2577, 0.2692], ["Mn", "1a", 0.2753, 0.7433, 0.2578], ["Mn", "1a", 0.2899, 0.251, 0.7512], ["Mn", "1a", 0.7456, 0.2515, 0.7624], ["Mn", "1a", 0.759, 0.7476, 0.2519], ["Mn", "1a", 0.7637, 0.7463, 0.7544], ["Mn", "1a", 0.7761, 0.2574, 0.2501], ["O", "1a", 0.0109, 0.7051, 0.7459], ["O", "1a", 0.0242, 0.2098, 0.2451], ["O", "1a", 0.2276, 0.2893, 0.5277], ["O", "1a", 0.2722, 0.4857, 0.8214], ["O", "1a", 0.2145, 0.5037, 0.2339], ["O", "1a", 0.231, 0.7741, 0.0221], ["O", "1a", 0.268, 0.722, 0.5039], ["O", "1a", 0.2251, 0.0089, 0.7466], ["O", "1a", 0.2988, 0.0008, 0.2699], ["O", "1a", 0.4939, 0.217, 0.865], ["O", "1a", 0.5086, 0.7757, 0.7745], ["O", "1a", 0.5162, 0.7042, 0.2422], ["O", "1a", 0.5206, 0.3027, 0.2537], ["O", "1a", 0.7917, 0.0012, 0.7682], ["O", "1a", 0.7397, -0.0002, 0.2307], ["O", "1a", 0.7581, 0.2406, 0.5117], ["O", "1a", 0.7707, 0.7643, 0.4964], ["O", "1a", 0.7797, 0.7297, 0.0077], ["O", "1a", 0.7172, 0.4995, 0.7312], ["O", "1a", 0.8173, 0.2871, -0.0082], ["O", "1a", 0.8246, 0.5092, 0.2749]], "relaxed_in": "r²SCAN+U (U = 1.7 eV on Mn)", "starting_structure": "a calculated one from the Materials Project"}, "values": {"filled_shells": {"Mn 3d": {"electrons_per_atom": 4.9, "centre_eV": -4.38, "lower_mark_eV": -6.3, "upper_mark_eV": -1.5}, "O 2p": {"electrons_per_atom": 5.2, "centre_eV": -3.52, "lower_mark_eV": -5.9, "upper_mark_eV": -1.6}}, "states_at_the_fermi_level_per_eV_per_atom": 0.099, "mean_states_per_eV_per_atom_in_ranges_from_the_fermi_level": {"−1.5 to 0 eV": 0.18, "−0.3 to 0 eV": 0.096, "0 to 0.3 eV": 0.12, "0 to 1.5 eV": 0.094}, "shares_at_the_fermi_level_percent": {"Mn 3d": 49, "O 2p": 41, "Sr 4d": 1, "Ca 3d": 1, "the rest": 8}, "states_at_the_fermi_level_per_eV_per_atom_of_its_element": {"Sr 4d": 0.013, "Ca 3d": 0.006, "Mn 3d": 0.22, "O 2p": 0.071}}, "ground_state": {"method": "r²SCAN+U", "program": "our DFT code", "energy_above_hull_meV_per_atom": 95, "magnetic_order": "ferromagnetic", "kind_of_order_is_decided_in_this_method": false}, "notes_on_the_results": {"notes": ["Within 1.5 eV of the Fermi level the density of states, per eV and atom and averaged over about 0.1 eV, is highest (0.78) at the lower end of that range. Within 1.5 eV of the Fermi level it is lowest (0.041) at +1.25 eV.", "The remaining notes are on the crystal's structure and ground state.", "The crystal's relaxation moved far from the starting structure.", "The magnetic order is undecided, since the lowest states are too close to rank with confidence.", "The electrons with a U may settle in several states, and this is the lowest that a search found in this cell.", "The crystal comes out as a metal with its U, which suits insulators: a U favours moments, and an order of charges or orbitals that would open a gap can be missed."]}, "run_times": {"this_property": ["Our DFT code, r²SCAN+U single point with density of states, 2 runs (37 atoms, 5×5×5 k-mesh, 9×9×9 k-mesh for the density of states, spin-polarised): 28 to 36 min each on 16 vCPUs (Intel Xeon).", "Of these, the runs added for the analysis of the shells (methods run: r²SCAN+U) used 9.5 vCPU-hours.", "Of these, the runs added for the analysis of the Fermi level (methods run: r²SCAN+U) used 7.4 vCPU-hours.", "A calculation may also rest on runs that weren't added for it."]}}